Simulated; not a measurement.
{"formula": "La3CrSe6", "space_group": "Pnnm", "property": "relaxed structure and formation energy", "method": {"name": "r²SCAN+rVV10", "program": "dft"}, "notes": ["A learned potential took the relaxation's first steps, and DFT finished it. No distortion of lower symmetry was looked for, except any that an order of spins or orbitals brings, so the crystal may be unstable against one.", "The hull is built from a list of measured and predicted phases of these elements, in the same method. Most of those were relaxed by a learned potential and then loosely by DFT, which in a few left the potential's cell as it was.", "In our tests the cohesive energies of 22 transition metals missed by 0.4 eV per atom on average, and a compound carries its elements' errors in proportion.", "A label such as La1 counts that element's sites, in the structure's order.", "Our list of phases has no other structure of this formula, so none was compared.", "Without a U, the gap in r²SCAN+rVV10 of a compound with moments on an open d shell can be several times too narrow.", "r²SCAN+rVV10 can choose the wrong magnetic order, or give one to a crystal that really has none."], "caution": "Some of these results are doubtful; see the notes after them.", "values": {"formation_energy_eV_per_atom": -1.975, "energy_above_hull_meV_per_atom": 14, "cohesive_energy_eV_per_atom": 5.24, "band_gap_eV": 0.39, "gap_is_direct": false, "least_direct_gap_eV": 0.46, "density_g_per_cm3": 6.18, "volume_Å3_per_atom": 25.31, "magnetic_order": "ferromagnetic", "kind_of_order_is_decided_in_this_method": false, "net_moment_μB_per_formula_unit": 3.0, "dimensions_of_bonding": 3, "is_polar": false, "nearest_neighbours_Å": {"Cr–Se": 2.49, "La–Se": 2.97}, "neighbours": {"La1": "9 Se at 3.03 to 3.66 Å", "La2": "7 Se at 2.97 to 3.09 Å", "La3": "8 Se at 3.05 to 3.23 Å", "Cr1": "6 Se (2 at 2.49 and 4 at 2.64 Å) [CrSe₆ octahedron, angles 78 to 102°]", "Cr2": "6 Se (2 at 2.55 and 4 at 2.65 Å) [CrSe₆ octahedron, angles 78 to 102°]", "Se1 and Se4": "5 La at 2.99 to 3.26 Å", "Se2": "1 Cr at 2.49 Å and 4 La (1 at 2.97, 2 at 3.06 and 1 at 3.66 Å)", "Se3": "1 Cr at 2.55 Å and 4 La (2 at 3.01 and 2 at 3.10 Å)", "Se5 and Se6": "2 Cr at 2.64 to 2.65 Å (102° apart) and 3 La at 3.05 to 3.40 Å"}, "shortest_distances_of_other_pairs_Å": {"La–Cr": 3.79}, "lowest_mixture_of_other_formulas": [{"formula": "La2Se3", "space_group": "Pnma", "share_of_atoms": 0.5, "formation_energy_eV_per_atom": -2.356, "structure_is_by_analogy": true}, {"formula": "LaCrSe3", "space_group": "Pnma", "share_of_atoms": 0.5, "formation_energy_eV_per_atom": -1.622, "structure_is_from": "the Materials Project"}], "energy_above_that_mixture_meV_per_atom": 14}, "structure": {"cell": {"a": 14.417, "b": 17.069, "c": 4.114}, "sites": [["La", "4g", 0.2383, 0.0939, 0], ["La", "4g", 0.324, 0.851, 0], ["La", "4g", 0.4437, 0.283, 0], ["Cr", "2a", 0, 0, 0], ["Cr", "2c", 0, 0.5, 0], ["Se", "4g", 0.0971, 0.2431, 0], ["Se", "4g", 0.1269, 0.9013, 0], ["Se", "4g", 0.1752, 0.4797, 0], ["Se", "4g", 0.1907, 0.7092, 0], ["Se", "4g", 0.4231, 0.5725, 0], ["Se", "4g", 0.4739, 0.0955, 0]], "relaxed_in": "r²SCAN+rVV10", "before_relaxation": {"source": "a guess, made by putting other elements into another crystal's structure, and relaxing or resizing it with learned potentials", "space_group": "Pnnm", "cell": {"a": 14.461, "b": 17.193, "c": 4.136}, "sites": [["La", "4g", 0.2383, 0.0938, 0], ["La", "4g", 0.3245, 0.8517, 0], ["La", "4g", 0.4427, 0.2835, 0], ["Cr", "2a", 0, 0, 0], ["Cr", "2c", 0, 0.5, 0], ["Se", "4g", 0.0948, 0.2447, 0], ["Se", "4g", 0.127, 0.9019, 0], ["Se", "4g", 0.1746, 0.48, 0], ["Se", "4g", 0.1923, 0.7098, 0], ["Se", "4g", 0.4233, 0.5729, 0], ["Se", "4g", 0.4741, 0.0952, 0]]}}, "notes_on_the_results": {"notes": ["Through its 9 Se, La1 shares faces with 4 La and 1 Cr, edges with 4 La and 2 Cr, and corners with 7 La and 2 Cr. Through its 7 Se, La2 shares faces with 2 La, edges with 6 La and 2 Cr, and corners with 5 La and 1 Cr. Through its 8 Se, La3 shares faces with 4 La, edges with 4 La and 2 Cr, and corners with 6 La and 2 Cr. Through its 6 Se, Cr1 shares faces with 2 La, edges with 4 La and 2 Cr, and corners with 6 La. Through its 6 Se, Cr2 shares edges with 8 La and 2 Cr, and corners with 4 La.", "The formation energy is relative to double hcp La, antiferromagnetic bcc Cr and trigonal Se.", "The relaxed crystal is itself among the listed phases, one built by analogy with a form of Sm₃CrSe₆.", "The magnetic order is undecided, since the lowest states are too close to rank with confidence.", "The gap depends on the order: in r²SCAN+rVV10 and on the same k-points, another state, with opposed spins and no net moment, has a gap that is 0.09 eV wider.", "The band gap runs from the top of the valence bands at Γ in the majority spin to the bottom of the conduction bands at Γ in the other. The least direct gap within one spin lies at Γ."], "on_the_method": {"known_error": "On compounds with a large volume per atom in our tests, it missed measured formation enthalpies by 0.06 eV per atom and volumes by 1.7% on average. Its competing phases and elements may have used any of our builds. Put on one zero, their energies agreed within 0.13 meV per atom in nine of ten, but about one magnetic run in fifty ended in another state."}}, "run_times": {"relaxation_and_ground_state": ["The learned potential PET-OMat, first guess at the structure, which DFT may not use (40 atoms): 8 s on 4 vCPUs (Intel Xeon).", "r²SCAN+rVV10 single point, 20 runs: from 21 s (40 atoms, 10 k-points, spin-polarised) to 3.2 min (80 atoms, 30 k-points, spin-polarised) on 16 vCPUs, summing to 27 min.", "r²SCAN+rVV10 relaxation (40 atoms, 24 k-points, spin-polarised, 6 steps): 1.7 min on 16 vCPUs (Intel Xeon).", "r²SCAN+rVV10 single point with band energies, 2 runs (40 atoms, 60 k-points, spin-polarised): 1.9 min (bands at 4 k-points) and 3.2 min (bands at 48 k-points) on 16 vCPUs (Intel Xeon).", "Together these used 9.0 vCPU-hours."]}}